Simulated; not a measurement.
{"formula": "RhIr2Pt", "space_group": "R3m", "property": "Bader charges", "method": {"name": "r²SCAN, with Bader's analysis of the density", "program": "our DFT code", "known_error": "In our tests on over 100 crystals, our DFT code's and VASP's mean charges of an element differed by 0.01 e in the median, and by about 0.3 e at most, in perchlorates, where our DFT code's match a calculation with all the electrons."}, "notes": ["A Bader charge is not an oxidation state: in a salt it's usually smaller, and in an alloy it also counts how the atoms share the space.", "Our own script averages the atoms' charges, and gives any maximum of the density on a bond between two like atoms of a non-metal or metalloid to those atoms.", "Electrons between the atoms, as in an electride, count as an atom's unless the density has a maximum there.", "The values leave out spin–orbit coupling."], "structure": {"cell": {"a": 2.727, "c": 26.754}, "sites": [["Rh", "3a", 0, 0, 0], ["Ir", "3a", 0, 0, 0.2522], ["Ir", "3a", 0, 0, 0.5044], ["Pt", "3a", 0, 0, 0.7519]], "relaxed_in": "r²SCAN", "starting_structure": "a calculated one from the Alexandria database"}, "values": {"mean_charges_e": {"Rh": 0.1, "Ir": 0.02, "Pt": -0.14}, "mean_basin_volumes_Å3": {"Rh": 13.6, "Ir": 14.3, "Pt": 15.2}}, "ground_state": {"method": "r²SCAN", "program": "our DFT code", "energy_above_hull_meV_per_atom": 29, "magnetic_order": "none"}, "run_times": {"this_property": ["Our DFT code, r²SCAN single point with Bader charges (4 atoms, 3,456 k-points): 28 s on 4 vCPUs (AMD EPYC)."]}}